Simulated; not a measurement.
{"formula": "In2Ta3Cl9", "space_group": "C2/m", "property": "point defect", "of": {"defect": "Se on Cl's site", "site": ["Cl", "4g", 0, 0.2686, 0]}, "method": {"name": "r²SCAN+rVV10 supercell at one k-point, searched from several starting structures in PBEsol, corrected for its size, and set against HSE06's band edges", "program": "VASP 6.6.1, with our DFT code for the band edges and the permittivity, and pydefect 0.10.1 for the correction", "known_error": "Twenty-four acceptors' levels were 0.26 eV from measured ones on average, and mostly too deep; formation energies were 0.5 eV off for Schottky and Frenkel pairs, nearly all in halides, and a like calculation of neutral oxygen vacancies was 0.8 eV off."}, "notes": ["Only the nearest neighbours are listed, so longer bonds may be left out.", "The remaining notes are on the crystal's structure and ground state.", "The gap of a halide in r²SCAN+rVV10 is typically 25 to 35% too narrow, by our tests.", "With spin–orbit coupling a gap in r²SCAN+rVV10 is usually too narrow, so it needn't be nearer the real one than the gap without."], "caution": "Some of these results are doubtful; see the notes after them.", "structure": {"cell": {"a": 11.067, "b": 14.834, "c": 9.483, "beta": 117.2}, "sites": [["In", "8j", 0.1007, 0.1477, 0.34], ["Ta", "4i", 0.3992, 0, 0.1345], ["Ta", "8j", 0.1274, 0.4035, 0.1417], ["Cl", "4g", 0, 0.2686, 0], ["Cl", "4i", 0.1908, 0, 0.6609], ["Cl", "4i", 0.2698, 0, 0.3022], ["Cl", "8j", 0.033, 0.3838, 0.3294], ["Cl", "8j", 0.2096, 0.2218, 0.6745], ["Cl", "8j", 0.2288, 0.1163, 0.9908]], "relaxed_in": "r²SCAN+rVV10", "starting_structure": "a calculated one from the Materials Project"}, "values": {"host_band_gap_eV": 1.67, "stable_charges": [0, -1], "further_charges_may_be_stable": true, "transition_levels": [{"charges": "0/-1", "above_valence_band_eV": null, "below_conduction_band_eV": null}], "formation_energy_with_fermi_level_at_valence_band_top_eV": {"0": null, "-1": 0.7}, "formation_energy_with_fermi_level_in_mid_gap_eV": -0.14, "growth_for_these_energies": {"favours_the_defect": "most", "chemical_potentials_from_elements_at_0_K_eV": {"Se": -1.24, "Cl": -2.05}, "in_equilibrium_with": ["solid Ta₂Cl₅ from the Materials Project", "solid InSe from the Materials Project", "solid InTaSe₂ from the Materials Project"]}}, "ground_state": {"method": "r²SCAN+rVV10", "program": "our DFT code", "energy_above_hull_meV_per_atom": 0, "magnetic_order": "none"}, "notes_on_the_results": {"notes": ["Charges from +1 to −1 were calculated, in a supercell of 56 atoms whose images lie 11.1 Å apart. There, at one mean-value k-point, away from Γ, VASP relaxed ten defect structures with PBEsol, and then, with r²SCAN+rVV10, the best at each charge that the defect held. A relaxation stops, often at its first step in the second functional, once it is predicted to gain under 4 meV more in the first or 8 meV in the second, and that gain is counted. One that runs out of steps may have up to 50 meV left. The size correction (after Kumagai and Oba) uses a static permittivity of 9.7 to 12.4 by axis. Of three sites it is on the one that is lowest at a charge of −1, by 0.22 and 0.83 eV in PBEsol. Its other charges were started only there, and on another site its levels may differ. Of the six sites that Cl has, only three were calculated.", "Aligned by the mean electrostatic potential, HSE06's valence-band top lies 0.12 eV below r²SCAN+rVV10's, and its conduction-band bottom 0.27 eV above r²SCAN+rVV10's, whose gap is 1.28 eV with the supercell's settings. These values leave out spin–orbit coupling, which narrows the ground state's gap by 0.12 eV. Unless it is said below, a deep level stays put while those edges move, so its depth changes by that edge's shift.", "The level (0/−1) isn't settled: at a charge of 0, the search for a trapped hole found only one that has at most a quarter of its orbital on any one atom, and whose depth this method can't give. It isn't known whether the defect can turn positive.", "At a charge of −1, it has 2 Ta at 2.53 Å, where Cl had 2 Ta at 2.46 Å.", "These further numbers aren't settled. A state at a charge of 0 isn't counted, since a carrier might trap itself more deeply. If it is counted, then by r²SCAN+rVV10's own states, at +1, 0 and −1, (0/−1) lies 0.30 eV above the valence-band top. A carrier in a wide orbital is counted from its band edge there, and moves with it from r²SCAN to HSE06. The energy of a hole in a wide orbital depends on the cell. At its one k-point, the perfect crystal's highest filled level lies 0.10 eV below the valence-band top. At a charge of 0 the search for a trapped hole found one that is bound by 0.73 eV, but only 14% of it lies on its leading atom. The distortion that traps the hole costs 0.31 eV, so that its light would peak at 0.63 eV.", "These numbers aren't settled, and are only for information. With the Fermi level at the valence-band top, the formation energy came out at 0.55 eV or less at a charge of 0. A bound isn't a run's energy, but that of the next charge with a weakly bound carrier added.", "Cl₂ is taken as no richer than at 1000 K and 1 bar, and all else is at 0 K. With the Fermi level less than 0.97 eV below the conduction-band bottom its energy is below zero, so it would form until it had pushed the Fermi level back."]}, "run_times": {"this_property": ["Our DFT code, r²SCAN single point (28 atoms, 16 k-points): 22 s on 4 vCPUs (AMD EPYC).", "Our DFT code, r²SCAN single point (28 atoms, 60 k-points): 17 s on 16 vCPUs (AMD EPYC).", "Our DFT code, r²SCAN single point with band energies, 2 runs (28 atoms, 16 k-points): 15 s (bands at 15 k-points) and 21 s (bands at 45 k-points) on 16 vCPUs (AMD EPYC).", "Our DFT code, HSE06 single point with band energies (28 atoms, 3×3×3 k-mesh, bands at 3 k-points): 4.2 min on 32 vCPUs (AMD EPYC).", "Our DFT code, r²SCAN single point with band energies (28 atoms, 36 k-points, bands at 4 k-points): 8 s on 16 vCPUs (AMD EPYC).", "Our DFT code, r²SCAN DFPT Γ-point phonons, permittivity and Born charges with their ground state (28 atoms, 36 k-points, further k-points of its own for the field's response): 3.1 min on 16 vCPUs (AMD EPYC).", "pydefect, finite-size charge corrections, 29 runs: 2 to 5 s each on 4 vCPUs, summing to 95 s.", "Its runs, timed or not, include those on the perfect crystal, and any on an element, but not those behind its hull of competing phases."]}}